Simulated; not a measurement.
{"formula": "Rb2Hg2PdBr2Cl6", "space_group": "C2/m", "property": "orbital make-up of the electronic states", "method": {"name": "r²SCAN+rVV10, with Löwdin's projections of the states", "program": "our DFT code", "known_error": "In our tests on 61 crystals, our DFT code and VASP agreed within 0.05 eV on a centre and 1 point on a share nine times in ten, but another choice of orbitals often changes a share by 10 to 60% of itself, and typically moves a centre by 0.1 eV, or by 0.3 for an early metal's d and 0.7 for a metal's p."}, "notes": ["Our DFT code projects the states on free atoms' orbitals, made orthogonal by Löwdin's method, and our own script averages over energy, so counts and shares are approximate.", "A shell's centre is the mean energy of the middle 80% of its filled states, over all its element's atoms, and its marks are the means around their 10% and 90% points. Its count includes its share of the bonds, so a formally empty shell has one too.", "Energies are from the valence-band top, and states are counted down to −12 eV, or −17 for Rb 4p, Hg 5d, Br 4p and Cl 3p. A shell may have gaps between its marks, so its centre is a mean and needn't be a level. Weight in a distant band can pull a mark far out, and the centre too.", "The shares of the highest filled and the lowest empty state are means over any states that are degenerate with them. Those within 0.3 eV can differ, since a flatter band nearby can outweigh that state.", "The rest of the states lies in shells that aren't named, such as most elements' outer s, or in no orbital, as between the atoms. Most metals' empty p shells aren't projected on, so their neighbours' counts and shares take in part of that weight.", "These states are calculated without spin–orbit coupling, which would split Br 4p, Hg 5d and Rb 4p.", "The remaining notes are on the crystal's structure and ground state.", "In our tests on compounds of Rh, Ir, Pd, Pt or Au with oxygen or a halogen, the gap in r²SCAN+rVV10 was typically 30 to 50% narrower than HSE06's, which may itself be too wide."], "structure": {"cell": {"a": 11.573, "b": 6.724, "c": 9.838, "beta": 108.91}, "sites": [["Rb", "4i", 0.3901, 0, 0.1601], ["Hg", "4i", 0.1287, 0, 0.3986], ["Pd", "2a", 0, 0, 0], ["Br", "4i", 0.353, 0, 0.5056], ["Cl", "4i", 0.0863, 0, 0.694], ["Cl", "8j", 0.1305, 0.2402, 0.1351]], "relaxed_in": "r²SCAN+rVV10", "starting_structure": "a calculated one from the Open Quantum Materials Database"}, "values": {"filled_shells": {"Rb 4p": {"electrons_per_atom": 6.0, "centre_eV": -9.33, "lower_mark_eV": -9.4, "upper_mark_eV": -9.3}, "Hg 5d": {"electrons_per_atom": 9.9, "centre_eV": -6.13, "lower_mark_eV": -6.9, "upper_mark_eV": -4.8}, "Pd 4d": {"electrons_per_atom": 8.8, "centre_eV": -1.39, "lower_mark_eV": -4.2, "upper_mark_eV": -0.1}, "Br 4p": {"electrons_per_atom": 5.5, "centre_eV": -2.11, "lower_mark_eV": -4.5, "upper_mark_eV": -1.2}, "Cl 3p": {"electrons_per_atom": 5.5, "centre_eV": -2.36, "lower_mark_eV": -4.3, "upper_mark_eV": -0.8}}, "shares_within_0.3_eV_of_the_valence_band_top_percent": {"Pd 4d": 63, "Cl 3p": 32, "Br 4p": 2, "Hg 5d": 1, "the rest": 4}, "shares_within_0.3_eV_of_the_conduction_band_bottom_percent": {"Cl 3p": 46, "Pd 4d": 43, "Br 4p": 1, "the rest": 9}, "shares_of_the_highest_filled_state_percent": {"Pd 4d": 60, "Cl 3p": 29, "Br 4p": 3, "Hg 5d": 2, "the rest": 6}, "shares_of_the_lowest_empty_state_percent": {"Cl 3p": 44, "Pd 4d": 44, "Br 4p": 2, "the rest": 10}}, "ground_state": {"method": "r²SCAN+rVV10", "program": "our DFT code", "energy_above_hull_meV_per_atom": 0, "magnetic_order": "none"}, "notes_on_the_results": {"notes": ["The highest energy at which Rb 4p holds most of the states is −9.23 eV, and the next band begins 2.10 eV above that."]}, "run_times": {"this_property": ["Our DFT code, r²SCAN+rVV10 single point with density of states (13 atoms, 75 k-points, 600-point k-mesh for the density of states): 40 s on 16 vCPUs (Intel Xeon)."]}}